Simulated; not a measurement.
{"formula": "BiCuS", "space_group": "P1", "property": "quasiparticle band gap", "method": {"name": "G₀W₀ from HSE06 with the DFT code's correction for the incomplete basis, without phonons or spin–orbit coupling", "program": "The DFT code, with the basis correction from", "known_error": "In our tests on 40 compounds of Cu, G₀W₀ from HSE06 with the basis correction and the self-energy's diagonal alone missed 27 measured band gaps by 0.2 eV on average (by 5% in the median) and by 0.9 at worst, and was too wide in 20 and too narrow in 7. It lay from 0.15 eV above to 0.96 eV above the 13 measured optical gaps, which excitons can lower, and differed from them by 14% in the median. Spin–orbit coupling was included in 1 of those tests. So narrow a gap in HSE06 may give a larger error."}, "notes": ["Spin–orbit coupling on Bi can narrow the gap by tenths of an eV or more where its p or d states form a band edge, above all a degenerate one.", "Coordinates of k are in the reciprocal axes of the conventional cell.", "The remaining notes are on the crystal's structure and ground state.", "r²SCAN puts Cu's and Ag's filled d levels too high, so such a compound's gap is typically 0.6 to 1.1 eV too narrow, and can close."], "caution": "Some of these results are doubtful; see the notes after them.", "structure": {"cell": {"a": 4.073, "b": 5.818, "c": 6.306, "alpha": 82.97, "beta": 90.94, "gamma": 75.44}, "sites": [["Bi", "1a", 0, 0, 0], ["Bi", "1a", 0.4643, 0.0739, 0.6378], ["Cu", "1a", 0.3415, 0.5034, 0.2399], ["Cu", "1a", 0.8415, 0.5571, 0.7439], ["S", "1a", 0.3313, 0.5657, 0.5884], ["S", "1a", 0.86, 0.4411, 0.1035]], "relaxed_in": "r²SCAN", "starting_structure": "a calculated one from the Alexandria database"}, "values": {"band_gap_eV": 0.18, "gap_type": "indirect", "valence_top_at": "near k = (0, 0.25, 0)", "conduction_bottom_at": "zone-boundary point k = (0, 0.5, 0)", "least_direct_gap_eV": 0.24, "least_direct_gap_at": "zone-boundary point k = (0, 0.5, 0)", "numerical_error_eV": 0.25, "quasiparticle_weight_at_valence_top": 0.68, "quasiparticle_weight_at_conduction_bottom": 0.71, "gap_between_the_same_states_in_HSE06_eV": 0.14, "gap_between_the_same_states_with_bare_exchange_eV": 5.7, "band_gap_with_spin_orbit_eV": null}, "ground_state": {"method": "r²SCAN", "program": "dft", "energy_above_hull_meV_per_atom": 75, "band_gap_eV": 0.0, "band_gap_with_spin_orbit_eV": 0.0, "magnetic_order": "none"}, "notes_on_the_results": {"notes": ["At their nearest, the two edges' k-points lie 0.28 Å⁻¹ apart.", "On 96 k-points, with the screening and the empty bands cut off at 100 eV, G₀W₀'s gap is an unconverged −0.10 eV between the final edge states. Extrapolating the mesh, from 48 and 96 points, changes that by +0.03 eV. The DFT code's own correction for the incomplete basis, taken from two further runs on that finer mesh, one without it and one with it and with the program's own choice of bands and screening cutoff, changes it by +0.24 eV. The numerical error is about ±0.25 eV, mostly from the basis. The basis's share of that error isn't measured for this crystal, but is taken as 40% of the correction, and at least 0.25 eV.", "A gap as narrow as HSE06's screens too strongly, and one step of GW from it is unreliable.", "The compact d levels of Cu converge very slowly with the basis in GW, so where they form a band edge, the gap rests on the DFT code's correction for that basis, and may be off by a few tenths of an eV.", "The gap with spin–orbit coupling isn't given. The coupling's effect is taken from r²SCAN's band edges, and without a hybrid the crystal has hardly any gap.", "The numerical error is as large as the gap or larger, so whether this method leaves a gap is unsure.", "As is usual, this G₀W₀ takes only the self-energy's diagonal, and linearises the quasiparticle equation. The weights Z are from the runs without the basis correction.", "The DFT code gives the quasiparticle levels and their correction for the basis, and our own scripts extrapolate them in k-points and interpolate them onto a denser mesh of k-points.", "The remaining notes are on the crystal's structure and ground state.", "Spin–orbit coupling takes the ground state's density of states at the Fermi level from 0.09 to 0.19 per eV per atom."]}, "run_times": {"this_property": ["G₀W₀@HSE06 quasiparticle energies with their ground state (6 atoms, 48 k-points, 366 bands, 100 eV screening cutoff): 14 min on 16 vCPUs (Intel Xeon).", "G₀W₀@HSE06 quasiparticle energies with their ground state (6 atoms, 96 k-points, 366 bands, 100 eV screening cutoff): 25 min on 60 vCPUs (Intel Xeon).", "r²SCAN single point with band energies (6 atoms, 350 k-points, bands at 59 k-points): 20 s on 16 vCPUs (Intel Xeon).", "G₀W₀@HSE06 quasiparticle energies without the basis correction, with their ground state (6 atoms, 96 k-points, 366 bands, 100 eV screening cutoff): 28 min on 4 vCPUs (Intel Xeon).", "G₀W₀@HSE06 quasiparticle energies with the basis correction, with their ground state (6 atoms, 96 k-points, 236 bands, 100 eV screening cutoff): 20 min on 4 vCPUs (Intel Xeon).", "Together these used 33 vCPU-hours."]}}